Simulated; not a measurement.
{"formula": "AgMnIO6", "space_group": "P312", "property": "magnetic ground state among collinear orders", "method": {"name": "r²SCAN", "program": "dft", "known_error": "On insulators without a U in our tests, it told rightly whether a magnet has a net moment or is an antiferromagnet in 124 of 135, missed measured ordered moments by 0.4 μB on average, and gave an order to 9 of 22 that really have none. Its competing phases and elements may have used any of our builds. Put on one zero, their energies agreed within 0.13 meV per atom in nine of ten, but about one magnetic run in fifty ended in another state."}, "notes": ["The moments are spins alone, and a site's is that within a sphere whose radius is about 0.4 of its atom's shortest bond.", "The values with spin–orbit coupling rest on a further run, with no atom moved and the spins started along c. All the others leave it out."], "caution": "Some of these results are doubtful; see the notes after them.", "values": {"magnetic_order": "antiferromagnetic", "kind_of_order_is_decided_in_this_method": false, "net_moment_μB_per_formula_unit": 0.0, "site_moments_μB": {"Mn": [2.51, -2.51]}, "with_spin_orbit": {"sizes_of_spin_moments_μB": {"Mn": 2.51}}, "without_it_on_the_same_k_points": {"sizes_of_spin_moments_μB": {"Mn": 2.51}}, "list_of_orders": [{"order": "the ground state's order (spins opposed in 2/3 of the Mn–Mn pairs at 5.04 Å and none at 5.17 Å)", "energy_meV_per_magnetic_atom": -0.7}, {"order": "spins opposed in 2/3 of the Mn–Mn pairs at 5.04 Å and half at 5.17 Å", "energy_meV_per_magnetic_atom": -0.5}, {"order": "spins opposed in 2/3 of the Mn–Mn pairs at 5.04 Å and all at 5.17 Å", "energy_meV_per_magnetic_atom": -0.2}, {"order": "parallel spins", "energy_meV_per_magnetic_atom": 0}]}, "structure": {"cell": {"a": 5.036, "c": 5.172}, "sites": [["Ag", "1a", 0, 0, 0], ["Mn", "1d", "1/3", "2/3", 0.5], ["I", "1f", "2/3", "1/3", 0.5], ["O", "6l", 0.3751, 0.0012, 0.7036]], "relaxed_in": "r²SCAN", "starting_structure": "a calculated one, made by putting other elements into a structure from the Materials Project or the Crystallography Open Database and relaxing it with the learned potential PET-OMat"}, "ground_state": {"method": "r²SCAN", "program": "dft", "energy_above_hull_meV_per_atom": 8}, "notes_on_the_results": {"notes": ["By their coarse meshes of k-points, the list's energies can be several meV off.", "The magnetic order is undecided, since the lowest states are too close to rank with confidence. One of them has a net moment of 3.0 μB per formula unit, and the values are for another. Spins are opposed in 2/3 of the Mn–Mn pairs at 5.04 Å and in none at 5.17 Å. The spins form alternating (100) layers, 4.4 Å apart.", "This is the lowest state found from 12 collinear starts. The list's distances and energies, per Mn, are from rougher runs with fewer k-points, on the structure relaxed from parallel spins. With the full k-points, and relaxed only where that promised a gain, this state lies 0.7 meV per Mn below parallel spins. Relaxing this order promised next to no gain, so its structure is the one to which the parallel start relaxed. The gap depends on the order: in r²SCAN and on the same k-points, another state, with a net moment of 3.0 μB per formula unit, has a gap that is 0.39 eV narrower. The list leaves out further states, from +0.6 up.", "Without a U, the gap in r²SCAN of a compound with moments on an open d shell can be several times too narrow."]}}